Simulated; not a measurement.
{"material": "amorphous LaAlO₃", "defect": "Ti in place of La", "method": "These results are calculated by density functional theory, in the hybrid HSE06 unless a key names another functional. The film is modelled by 6 periodic cells, with no surface, which were chosen from 8 for a low energy and a wide gap. First the learned potential PET-MAD-S 1.6 quenched them from the melt at about 60 K/ps, with springs to keep hot anions from pairing. r²SCAN then aged each by keeping whichever of over 100 local disturbances lowered it, and r²SCAN+rVV10 relaxed it to zero stress. Plain r²SCAN then relaxed its atoms once more. Each site is a random La atom of a cell. The film only relaxes about the defect, and isn't melted or annealed with it, so an impurity that was there during growth may be bonded otherwise. Our plane-wave PAW DFT code relaxed each charge at fixed volume and spin, first in r²SCAN (500 eV) from distorted starts and from the neighbouring charges' structures, and then in HSE06 (450 eV) from the best of those, at the k-point (¼, ¼, ¼), with Γ too for the band edges. Spin–orbit coupling and zero-point motion are left out. Charged cells have Kumagai and Oba's correction, and vertical levels that of Gake et al., both in our own code, with the film's dielectric constants from perturbation theory in r²SCAN, at Γ in one to three of its cells.", "known_error": "In our tests, mostly on vacancies, H and main-group guests in oxides and nitrides, a site's thermodynamic level in HSE06 moved by 0.05 eV in VASP at the same structures (root mean square), by 0.2 in a cell four times as large, and by 0.2 with 60% more starts, which moved a mean of six sites by 0.1. Most hardly moved, and a few by 1 eV or more. Those starts moved HSE06's vertical levels by 0.4 eV, and formation energies in both HSE06 and r²SCAN by 0.2, apart from two sites in Si₃N₄. Where we compared them, HSE06's gaps of such cells lay from about 1.5 eV under measured ones (SiO₂ and AlN) to about 1 over (Nb₂O₅), so whether a level near an edge is in a real film's gap isn't settled.", "check_against_measurements": "In HSE06, eleven vertical levels in amorphous oxides were 0.9 eV from measured absorption, photoemission and detrapping energies (root mean square), which misses our bar of 0.6, though an absorption also has the attraction that these leave out. The error in a change was 1.2 eV, against 2.1 for predicting none. HSE06's thermodynamic levels in two silicate glasses failed against redox potentials in melts: under 80% of pairs were in order, and changes were worse than predicting none. A melt compensates each charge and these cells don't, and the errors follow the defect's charge, by about 1 eV for each unit.", "definitions": "A level is the Fermi level at which two relaxed charges are equal in energy, whatever barrier lies between them. A vertical level keeps the atoms of its first charge, and has no attraction between electron and hole. Each method's edges are its own highest filled and lowest empty levels of the same cell with nothing added. They can be tail states, and they and the film's own traps can lie on the miscoordinated atoms that a fast quench leaves. U is the level at which a charge gains an electron less that at which it loses one. It is given only at sites where every carrier is on or beside the defect, and the spin on the Ti changes in both steps with no bond between anions made or broken, so its mean needn't be the difference of the mean levels. A carrier counts as spread if under about half of it lies in a sphere of 15 atoms' volume. So small a cell can't hold a shallow, hydrogen-like state. A state with no unpaired electron is spin-restricted. Each method has its own state of each charge, which is the lowest that it found, except that one with a spread carrier has to be 0.7 eV lower to count, and one with a carrier trapped elsewhere 0.5 eV. Charges that weren't tried can be lower, as the film itself can trap further carriers. A bond is any contact within 0.45 Å of the covalent radii's sum that no third atom bridges at over 80°. Formation energies have the Fermi level at the method's own valence edge, and exchange atoms with ω-Ti and double hcp La. They leave out what the glass itself gained, where undoing the defect shows a gain. If the Ti held all the change, its formal valence would be the charge plus 3. An atom's spin or share is that in its Voronoi cell.", "charges_tried": ["+1", "0", "−1"], "site": "1 of 6", "place_angstrom": [10.33, 4.53, 4.85], "bonds_of_the_La_that_was_there_in_r2scan": "O at 2.36, O at 2.45, O at 2.47, O at 2.58, O at 2.64, O at 2.77, O at 2.79 Å", "the_host_cells_atoms_by_number_of_bonds_in_r2scan": {"Al": {"4": 18, "5": 3}, "La": {"6": 6, "7": 9, "8": 5, "9": 1}, "O": {"3": 19, "4": 42, "5": 2}}, "structure_before_relaxing_made_from_the_r2scan_host": {"lattice_angstrom": [[11.308, -0.097, 0.206], [-0.097, 11.416, 0.007], [0.204, 0.007, 11.607]], "positions_angstrom": {"Al1": [1.47, 2.74, 6.25], "Al2": [2.61, 8.55, 4.9], "Al3": [5.11, 5.37, 9.05], "Al4": [10.72, 0.56, 5.37], "Al5": [3.9, 3.0, 1.41], "Al6": [9.84, 9.94, 7.42], "Al7": [2.59, 4.5, 3.79], "Al8": [10.85, 7.65, 5.43], "Al9": [9.4, 4.23, 0.49], "Al10": [3.88, 0.74, 11.05], "Al11": [4.68, 2.21, 4.29], "Al12": [1.26, 10.45, 0.66], "Al13": [3.54, 9.13, 10.35], "Al14": [1.08, 6.88, 10.67], "Al15": [7.06, 7.38, 7.76], "Al16": [10.46, 9.15, 10.4], "Al17": [0.74, 9.8, 3.15], "Al18": [0.61, 4.41, 1.35], "Al19": [4.67, 7.02, 3.39], "Al20": [3.34, 0.16, 5.91], "Al21": [7.64, 9.97, 2.11], "La22": [6.93, 4.98, 2.39], "La23": [7.05, 3.17, 10.75], "La24": [7.0, 4.27, 6.32], "La25": [4.63, 10.68, 2.52], "La26": [1.61, 1.46, 2.86], "La27": [2.09, 5.69, 7.29], "La28": [3.55, 5.96, 0.56], "La29": [10.14, 7.19, 1.77], "La30": [7.06, 10.79, 10.01], "La31": [7.03, 7.64, 11.42], "La32": [4.37, 8.85, 7.37], "La33": [9.77, 5.81, 8.59], "La34": [1.37, 3.31, 9.9], "La35": [1.24, 11.2, 8.58], "La36": [10.24, 0.76, 11.65], "La37": [6.98, 11.3, 6.13], "La38": [7.73, 7.98, 4.71], "La39": [4.73, 2.14, 8.08], "La40": [9.42, 1.89, 8.11], "La41": [8.16, 1.67, 3.16], "O42": [8.83, -0.09, 1.9], "O43": [5.46, 1.11, 10.31], "O44": [1.05, 4.07, 3.05], "O45": [3.28, 5.95, 3.18], "O46": [8.37, 1.33, 10.23], "O47": [6.22, 4.05, 8.69], "O48": [2.42, 3.74, 0.78], "O49": [3.03, 7.37, 6.08], "O50": [0.83, 0.72, 0.96], "O51": [9.27, 3.98, 6.99], "O52": [4.03, 8.61, 3.82], "O53": [9.3, 4.18, 10.26], "O54": [8.14, 8.28, 2.21], "O55": [8.94, 9.78, 10.97], "O56": [5.25, 9.03, 9.96], "O57": [11.01, 3.25, 0.4], "O58": [10.76, 9.21, 8.68], "O59": [0.01, 11.2, 3.86], "O60": [0.2, 9.25, 1.59], "O61": [5.29, 3.91, 0.98], "O62": [2.28, 4.11, 5.46], "O63": [8.03, 6.43, 6.65], "O64": [5.95, 1.5, 3.35], "O65": [5.06, 2.96, 5.77], "O66": [0.86, 5.82, 9.3], "O67": [6.89, 10.2, 3.76], "O68": [5.47, 5.98, 10.64], "O69": [3.55, 4.52, 8.88], "O70": [0.3, 2.2, 5.05], "O71": [9.04, 0.99, 5.26], "O72": [10.21, 4.85, 2.09], "O73": [9.87, 6.86, 4.19], "O74": [2.8, 9.53, 8.83], "O75": [7.05, 1.78, 7.45], "O76": [2.47, 1.4, 6.81], "O77": [3.68, 3.2, 3.19], "O78": [5.31, 6.98, 1.72], "O79": [2.21, 10.49, 2.44], "O80": [11.23, 1.38, 9.61], "O81": [0.78, 3.56, 7.61], "O82": [0.45, 10.33, 10.75], "O83": [5.43, 6.63, 7.86], "O84": [3.59, 0.8, 4.32], "O85": [8.13, 3.95, 4.2], "O86": [8.21, 5.77, 0.66], "O87": [6.28, 10.05, 0.96], "O88": [6.06, 6.34, 4.24], "O89": [0.99, 5.96, 0.57], "O90": [4.71, 11.34, 6.86], "O91": [3.79, 1.29, 1.13], "O92": [8.23, 3.04, 1.16], "O93": [2.86, 1.42, 9.79], "O94": [11.26, 6.31, 6.47], "O95": [3.17, 10.48, 11.45], "O96": [10.81, 7.54, 10.97], "O97": [0.94, 8.45, 4.29], "O98": [9.76, 8.92, 5.99], "O99": [7.98, 7.35, 9.24], "O100": [2.65, 7.69, 10.85], "O101": [6.69, 8.86, 6.8], "O102": [10.95, -0.05, 6.99], "O103": [2.56, 10.01, 5.87], "O104": [8.41, 10.8, 7.94], "Ti105": [10.33, 4.53, 4.85]}}, "gap_in_hse06_ev": 5.22, "gap_in_r2scan_ev": 4.06, "levels": [{"charges": "+1/0", "above_valence_edge_in_hse06_ev": 3.57, "below_conduction_edge_in_hse06_ev": 1.65, "above_valence_edge_in_r2scan_ev": 3.06}, {"charges": "0/−1", "above_valence_edge_in_hse06_ev": 4.68, "below_conduction_edge_in_hse06_ev": 0.54, "above_valence_edge_in_r2scan_ev": 3.85}], "vertical_levels": [{"from_charge": "+1", "to_charge": "0", "above_valence_edge_in_hse06_ev": 4.99, "below_conduction_edge_in_hse06_ev": 0.23}, {"from_charge": "0", "to_charge": "+1", "above_valence_edge_in_hse06_ev": 2.11, "below_conduction_edge_in_hse06_ev": 3.11}, {"from_charge": "−1", "to_charge": "0", "above_valence_edge_in_hse06_ev": 3.29, "below_conduction_edge_in_hse06_ev": 1.93}], "u_by_charge_in_hse06_ev": {"0": 1.12}, "states_in_hse06": [{"charge": "+1", "unpaired_electrons": 0, "lowest_of_the_charges_tried_at_fermi_levels": "below 3.57 eV", "formation_energy_in_r2scan_ev": -0.19, "correction_included_in_hse06_ev": -0.08, "bonds_of_the_added_Ti": "O at 1.80, O at 1.83, O at 1.88, O at 2.02, O at 2.09 Å", "unpaired_electrons_tried_in_either_method": [0], "starts": {"HSE06": 1, "r²SCAN": 8}, "largest_force_ev_per_angstrom": 0.034, "relaxed_positions_of_atoms_that_moved_over_0.15_angstrom": {"Al7": [2.5, 4.41, 3.7], "Al11": [4.85, 2.39, 4.33], "Al20": [3.58, 0.18, 5.86], "Al21": [7.65, 10.21, 2.12], "La24": [6.79, 4.06, 6.3], "La25": [4.57, 10.47, 2.45], "La33": [9.82, 6.01, 8.93], "La38": [7.62, 8.11, 4.57], "La41": [8.73, 2.16, 3.31], "O42": [8.7, 0.26, 2.01], "O44": [1.11, 3.8, 2.84], "O48": [2.5, 3.7, 0.57], "O51": [9.33, 4.24, 7.12], "O53": [9.2, 4.32, 10.33], "O54": [8.28, 8.56, 2.29], "O55": [9.01, 9.91, 11.02], "O63": [8.08, 6.41, 6.49], "O64": [6.5, 2.67, 3.83], "O65": [4.78, 3.02, 5.93], "O67": [6.73, 10.28, 3.72], "O70": [0.45, 1.98, 4.98], "O73": [9.76, 6.92, 4.32], "O75": [7.14, 1.95, 7.21], "O76": [2.57, 1.35, 6.7], "O81": [0.87, 3.44, 7.61], "O83": [5.52, 6.56, 7.77], "O84": [4.19, 0.74, 4.29], "O85": [8.54, 4.42, 4.52], "O86": [8.14, 5.91, 0.77], "O90": [4.82, 11.34, 7.0], "O92": [8.16, 3.17, 1.19], "O94": [11.03, 6.39, 6.53], "O103": [2.76, 10.06, 5.76], "Ti105": [9.47, 5.4, 5.72]}}, {"charge": "0", "unpaired_electrons": 1, "carriers": "on or beside the defect", "lowest_of_the_charges_tried_at_fermi_levels": "above 3.57 eV and below 4.68 eV", "formation_energy_in_r2scan_ev": 2.88, "bonds_of_the_added_Ti": "O at 1.85, O at 2.02, O at 2.04, O at 2.09, O at 2.13 Å", "atoms_with_most_spin": [{"atom": "Ti105", "spin": 0.88}], "other_minima": [{"uncorrected_energy_over_this_in_hse06_ev": 0.25, "unpaired_electrons": 1}], "unpaired_electrons_tried_in_either_method": [1], "starts": {"HSE06": 2, "r²SCAN": 10}, "largest_force_ev_per_angstrom": 0.038, "relaxed_positions_of_atoms_that_moved_over_0.15_angstrom": {"Al11": [4.85, 2.38, 4.33], "Al20": [3.58, 0.18, 5.87], "Al21": [7.65, 10.18, 2.12], "La22": [6.84, 4.88, 2.46], "La24": [6.89, 4.09, 6.37], "La25": [4.59, 10.47, 2.46], "La33": [9.77, 5.92, 8.82], "La38": [7.65, 8.06, 4.59], "La41": [8.69, 2.1, 3.31], "O42": [8.72, 0.2, 1.99], "O44": [1.12, 3.81, 2.86], "O48": [2.5, 3.68, 0.6], "O51": [9.25, 4.13, 7.2], "O53": [9.2, 4.29, 10.34], "O54": [8.24, 8.52, 2.26], "O63": [8.09, 6.4, 6.52], "O64": [6.48, 2.54, 3.74], "O65": [4.85, 3.03, 5.93], "O67": [6.74, 10.27, 3.72], "O70": [0.47, 1.97, 4.99], "O72": [10.24, 4.91, 1.95], "O73": [9.8, 6.98, 4.25], "O75": [7.12, 1.9, 7.27], "O76": [2.59, 1.36, 6.71], "O81": [0.88, 3.44, 7.61], "O84": [4.15, 0.74, 4.3], "O85": [8.46, 4.36, 4.41], "O86": [8.12, 5.87, 0.78], "O90": [4.83, 11.33, 6.99], "O94": [11.06, 6.38, 6.53], "O103": [2.75, 10.05, 5.78], "Ti105": [9.53, 5.33, 5.57]}}, {"charge": "−1", "unpaired_electrons": 2, "carriers": "on or beside the defect", "lowest_of_the_charges_tried_at_fermi_levels": "above 4.68 eV", "formation_energy_in_r2scan_ev": 6.73, "correction_included_in_hse06_ev": 0.28, "bonds_of_the_added_Ti": "O at 2.02, O at 2.13, O at 2.14, O at 2.21, O at 2.26 Å", "atoms_with_most_spin": [{"atom": "Ti105", "spin": 1.62}], "unpaired_electrons_tried_in_either_method": [0, 2], "starts": {"HSE06": 1, "r²SCAN": 12}, "largest_force_ev_per_angstrom": 0.051, "relaxed_positions_of_atoms_that_moved_over_0.15_angstrom": {"Al11": [4.85, 2.32, 4.29], "Al20": [3.54, 0.17, 5.87], "Al21": [7.65, 10.14, 2.14], "La22": [6.83, 4.82, 2.5], "La25": [4.59, 10.48, 2.46], "La27": [1.95, 5.64, 7.21], "La33": [9.74, 5.91, 8.73], "La41": [8.62, 2.04, 3.3], "O42": [8.76, 0.14, 1.98], "O44": [1.12, 3.83, 2.87], "O48": [2.49, 3.68, 0.6], "O51": [9.22, 4.07, 7.25], "O53": [9.18, 4.32, 10.35], "O54": [8.22, 8.48, 2.28], "O64": [6.39, 2.3, 3.52], "O67": [6.75, 10.25, 3.74], "O70": [0.49, 1.97, 5.0], "O72": [10.25, 4.91, 1.95], "O75": [7.1, 1.86, 7.32], "O76": [2.6, 1.38, 6.72], "O78": [5.2, 7.09, 1.65], "O81": [0.89, 3.45, 7.61], "O84": [4.04, 0.73, 4.28], "O85": [8.27, 4.22, 4.33], "O86": [8.1, 5.86, 0.83], "O94": [11.12, 6.45, 6.61], "O103": [2.7, 10.06, 5.81], "Ti105": [9.57, 5.24, 5.49]}}]}